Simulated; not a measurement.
{"formula": "Sc5Ge3", "space_group": "P6_3/mcm", "property": "relaxed structure and ground state", "method": {"name": "B3LYP", "program": "dft", "in_general": "The crystal is relaxed with density functional theory in a plane-wave PAW code, using B3LYP, a hybrid functional that was fitted to molecules, with a fifth of exact exchange, with spin. DFT starts from a learned potential's guess (PET-MAD or PET-OMat) where that lies near the starting structure, and from the starting structure too where the guess goes far. A few collinear magnetic orders are tried wherever a moment survives, and the relaxation keeps the starting symmetry unless such an order lowers it. All this is at 0 K, for perfectly ordered crystals, without zero-point energy, spin–orbit coupling, a Hubbard U or long-range dispersion forces. Here r²SCAN relaxes each crystal first and searches its magnetic orders. B3LYP then relaxes it again on a coarser k-mesh, and its energy is corrected to the usual mesh by the change that r²SCAN shows between the two. In HSE06, where we tested it, that leaves an error of about 2 meV per atom in an insulator, and up to 20 in a metal. Where both functionals give a crystal no moments and a gap of over 0.15 eV, and r²SCAN shows that the coarser mesh displaces its structure, that is corrected in the same way."}, "notes": ["B3LYP began from r²SCAN's result, and ran on a coarser k-mesh. Its energy is corrected to the usual mesh by the change that r²SCAN shows between the two, which in a metal leaves it uncertain by 5 to 20 meV per atom."], "values": {"volume_Å3_per_atom": 20.52, "density_g_per_cm3": 4.48, "formation_energy_eV_per_atom": -0.864, "band_gap_eV": 0.0, "magnetic_order": "none"}, "structure": {"cell": {"a": 7.971, "c": 5.967}, "sites": [["Sc", "4d", "1/3", "2/3", 0], ["Sc", "6g", 0.2397, 0, 0.25], ["Ge", "6g", 0.6083, 0, 0.25]], "relaxed_in": "B3LYP", "starting_structure": "a calculated one from the Materials Project", "before_relaxation": {"space_group": "P6_3/mcm", "cell": {"a": 7.943, "c": 5.912}, "sites": [["Sc", "4d", "1/3", "2/3", 0], ["Sc", "6g", 0.2408, 0, 0.25], ["Ge", "6g", 0.6067, 0, 0.25]]}}, "notes_on_the_results": {"notes": ["Relaxed Sc₅Ge₃: space group P6_3/mcm, 16 atoms in the primitive cell, 20.52 Å³ per atom, 4.48 g/cm³", "Neighbours: Sc1 has 6 Ge at 2.87 Å and 8 Sc (2 at 2.98 and 6 at 3.44 Å). Sc2 has 5 Ge (2 at 2.73, 1 at 2.94 and 2 at 3.22 Å) and 10 Sc (2 at 3.31, 4 at 3.44 and 4 at 3.54 Å). Ge has 9 Sc at 2.73 to 3.22 Å. The shortest Ge–Ge distance is 3.45 Å.", "Formation energy: −0.864 eV per atom, from hcp Sc (space group P6_3/mmc, ferromagnetic in the lowest state that our search found in B3LYP, unlike the real metal) and Ge (space group Fd-3m).", "Magnetism: no moments. No lower state with moments came from a search in r²SCAN.", "r²SCAN had relaxed the crystal to 20.12 Å³ per atom.", "Band gap (B3LYP): none, so it is a metal."]}, "run_times": {"this_calculation": ["r²SCAN single point, 9 runs (16 atoms): from 14 s (80 k-points) to 61 s (150 k-points, spin-polarised, light settings) on 4 vCPUs, summing to 5.6 min.", "r²SCAN single point, 5 runs: from 6 s (16 atoms, 150 k-points, light settings) to 38 s (32 atoms, 108 k-points, spin-polarised, light settings) on 16 vCPUs, summing to 87 s.", "r²SCAN single point (16 atoms, 150 k-points, spin-polarised, light settings): 3 s on one H100 GPU.", "r²SCAN relaxation (16 atoms, 175 k-points, 5 steps): 30 s on 4 vCPUs (Intel Xeon Platinum 8259CL).", "B3LYP relaxation (16 atoms, 80 k-points, 5 steps): 14 min on 16 vCPUs (Intel Xeon).", "Together these used 4.4 vCPU-hours and 3 s of an H100."]}}